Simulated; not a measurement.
{"formula": "ScZr12Al3", "space_group": "P4/mmm", "property": "relaxed structure and formation energy", "method": {"name": "r²SCAN", "program": "dft", "known_error": "On alloys and other crystals with few anions or none in our tests, it missed measured formation enthalpies by 0.05 eV per atom and volumes by 1.5% on average. Its competing phases and elements may have used any of our builds. Put on one zero, their energies agreed within 0.13 meV per atom in nine of ten, but about one magnetic run in fifty ended in another state."}, "notes": ["A learned potential took the relaxation's first steps, and DFT finished it. No distortion of lower symmetry was looked for, except any that an order of spins or orbitals brings, so the crystal may be unstable against one.", "The hull is built from a list of measured and predicted phases of these elements, in the same method. Most of those were relaxed by a learned potential and then loosely by DFT, which in a few left the potential's cell as it was.", "In our tests the cohesive energies of 22 transition metals missed by 0.4 eV per atom on average, and a compound carries its elements' errors in proportion.", "The states at the Fermi level are averaged over about 0.1 eV.", "A label such as Zr1 counts that element's sites, in the structure's order.", "The formation energy is relative to hcp Sc (ferromagnetic in r²SCAN, unlike the real metal; the moments lower that metal by about 40 meV per Sc atom), ω-Zr (lower in r²SCAN than its usual form) and fcc Al.", "Our list of phases has no other structure of this formula, so none was compared."], "values": {"formation_energy_eV_per_atom": -0.206, "energy_above_hull_meV_per_atom": 31, "cohesive_energy_eV_per_atom": 5.4, "band_gap_eV": 0.0, "states_at_fermi_level_per_eV_per_atom": 1.01, "unenhanced_sommerfeld_coefficient_mJ_per_K2_per_mol_of_atoms": 2.37, "density_g_per_cm3": 5.86, "volume_Å3_per_atom": 21.63, "magnetic_order": "none", "dimensions_of_bonding": 3, "is_polar": false, "nearest_neighbours_Å": {"Zr–Zr": 3.08, "Zr–Al": 3.09, "Sc–Zr": 3.13}, "neighbours": {"Sc": "12 Zr (4 at 3.13 and 8 at 3.22 Å) [cuboctahedron]", "Zr1": "4 Sc at 3.13 Å and 8 Zr at 3.22 Å [cuboctahedron]", "Zr2, Zr3 and Zr5": "8 Zr at 3.08 to 3.13 Å and 4 Al at 3.10 to 3.13 Å [cuboctahedron]", "Zr4": "2 Al at 3.09 Å, 8 Zr (2 at 3.12, 4 at 3.13 and 2 at 3.22 Å) and 2 Sc at 3.22 Å [cuboctahedron]", "Al1 and Al2": "12 Zr at 3.09 to 3.13 Å [cuboctahedron]"}, "lowest_mixture_of_other_formulas": [{"formula": "Zr3Al", "space_group": "Pm-3m", "share_of_atoms": 0.704, "formation_energy_eV_per_atom": -0.309, "structure_is_from": "the Materials Project"}, {"formula": "ScZr8", "space_group": "P6/mmm", "share_of_atoms": 0.25, "formation_energy_eV_per_atom": -0.02, "structure_is_by_analogy": true}, {"formula": "Sc3Al", "space_group": "P6_3/mmc", "share_of_atoms": 0.046, "formation_energy_eV_per_atom": -0.295, "structure_is_from": "the Materials Project"}], "energy_above_that_mixture_meV_per_atom": 31}, "structure": {"cell": {"a": 4.42, "c": 17.715}, "sites": [["Sc", "1a", 0, 0, 0], ["Zr", "1c", 0.5, 0.5, 0], ["Zr", "1d", 0.5, 0.5, 0.5], ["Zr", "2h", 0.5, 0.5, 0.2562], ["Zr", "4i", 0, 0.5, 0.1319], ["Zr", "4i", 0, 0.5, 0.3776], ["Al", "1b", 0, 0, 0.5], ["Al", "2g", 0, 0, 0.2541]], "relaxed_in": "r²SCAN", "before_relaxation": {"source": "a calculated one from the Alexandria database", "space_group": "P4/mmm", "cell": {"a": 4.424, "c": 17.695}, "sites": [["Sc", "1a", 0, 0, 0], ["Zr", "1c", 0.5, 0.5, 0], ["Zr", "1d", 0.5, 0.5, 0.5], ["Zr", "2h", 0.5, 0.5, 0.2552], ["Zr", "4i", 0, 0.5, 0.1308], ["Zr", "4i", 0, 0.5, 0.3773], ["Al", "1b", 0, 0, 0.5], ["Al", "2g", 0, 0, 0.2536]]}}, "notes_on_the_results": {"notes": ["The relaxed crystal is itself among the listed phases, one from Alexandria.", "No lower state came from starting with parallel or opposed spins."]}, "run_times": {"relaxation_and_ground_state": ["The learned potential PET-MAD, first guess at the structure, which DFT may not use (16 atoms): 11 s on 4 vCPUs (AMD EPYC).", "r²SCAN single point, 12 runs (16 atoms): from 11 s (98 k-points, light settings) to 58 s (98 k-points, spin-polarised, light settings) on 4 vCPUs (AMD EPYC), summing to 6.2 min.", "r²SCAN single point, 2 runs (16 atoms): 16 s (98 k-points, spin-polarised, light settings) and 22 s (676 k-points) on 16 vCPUs (AMD EPYC).", "r²SCAN relaxation (16 atoms, 144 k-points, 6 steps): 20 s on 16 vCPUs (AMD EPYC).", "r²SCAN single point with band energies (16 atoms, 243 k-points, bands at 100 k-points): 18 s on 16 vCPUs (AMD EPYC).", "Together these used 46 vCPU-minutes."]}}